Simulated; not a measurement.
{"formula": "Ag3HfCl8", "space_group": "C222", "property": "relaxed structure and formation energy", "method": {"name": "r²SCAN+rVV10", "program": "dft", "known_error": "On compounds with a large volume per atom in our tests, it missed measured formation enthalpies by 0.06 eV per atom and volumes by 1.7% on average. Its competing phases and elements may have used any of our builds. Put on one zero, their energies agreed within 0.13 meV per atom in nine of ten, but about one magnetic run in fifty ended in another state."}, "notes": ["The values with spin–orbit coupling rest on a further run, with no atom moved and the spins started along c. All the others leave it out.", "The hull is built from a list of measured and predicted phases of these elements, in the same method. Most of those were relaxed by a learned potential and then loosely by DFT, which in a few left the potential's cell as it was.", "In our tests the cohesive energies of 22 transition metals missed by 0.4 eV per atom on average, and a compound carries its elements' errors in proportion.", "The states at the Fermi level are averaged over about 0.1 eV.", "A label such as Ag1 counts that element's sites, in the structure's order.", "The formation energy is relative to fcc Ag, hcp Hf and Cl₂ molecules.", "Our list of phases has no other structure of this formula, so none was compared.", "Without a U, r²SCAN+rVV10 can turn an insulating oxide or halide with moments into a metal.", "r²SCAN+rVV10 can give a metal moments that are too large, or that the real one lacks, and can choose the wrong order."], "caution": "Some of these results are doubtful; see the notes after them.", "structure": {"cell": {"a": 7.077, "b": 10.965, "c": 7.667}, "sites": [["Ag", "2a", 0, 0, 0], ["Ag", "4k", 0.25, 0.25, 0.7637], ["Hf", "2d", 0, 0, 0.5], ["Cl", "4g", 0, 0.2301, 0], ["Cl", "4h", 0, 0.2269, 0.5], ["Cl", "8l", 0.2501, -0.0039, 0.7209]], "relaxed_in": "r²SCAN+rVV10", "before_relaxation": {"source": "a calculated one from the Alexandria database", "space_group": "C222", "cell": {"a": 7.143, "b": 11.887, "c": 7.799}, "sites": [["Ag", "2a", 0, 0, 0], ["Ag", "4k", 0.25, 0.25, 0.7652], ["Hf", "2d", 0, 0, 0.5], ["Cl", "4g", 0, 0.2126, 0], ["Cl", "4h", 0, 0.2106, 0.5], ["Cl", "8l", 0.2477, 0.0085, 0.7175]]}}, "values": {"formation_energy_eV_per_atom": -1.259, "energy_above_hull_meV_per_atom": 30, "cohesive_energy_eV_per_atom": 3.48, "band_gap_eV": 0.0, "states_at_fermi_level_per_eV_per_atom": 0.37, "unenhanced_sommerfeld_coefficient_mJ_per_K2_per_mol_of_atoms": 0.86, "density_g_per_cm3": 4.39, "volume_Å3_per_atom": 24.79, "magnetic_order": "ferromagnetic", "kind_of_order_is_decided_in_this_method": false, "net_moment_μB_per_formula_unit": 0.35, "formation_energy_with_spin_orbit_eV_per_atom": -1.257, "band_gap_with_spin_orbit_eV": 0.0, "states_at_fermi_level_with_spin_orbit_per_eV_per_atom": 0.37, "dimensions_of_bonding": 3, "is_polar": false, "nearest_neighbours_Å": {"Hf–Cl": 2.45, "Ag–Cl": 2.52}, "neighbours": {"Ag1": "6 Cl (2 at 2.52 and 4 at 2.78 Å) [AgCl₆ octahedron, uneven bonds, angles 79 to 101°]", "Ag2": "6 Cl (2 at 2.54, 2 at 2.70 and 2 at 2.80 Å) [AgCl₆ octahedron, uneven bonds, angles 80 to 100°]", "Hf": "6 Cl (4 at 2.45 and 2 at 2.49 Å) [HfCl₆ octahedron]", "Cl1": "3 Ag (1 at 2.52 and 2 at 2.54 Å)", "Cl2": "1 Hf at 2.49 Å and 2 Ag at 2.70 Å", "Cl3": "1 Hf at 2.45 Å and 2 Ag at 2.78 and 2.80 Å"}, "shortest_distances_of_other_pairs_Å": {"Ag–Ag": 3.73, "Ag–Hf": 3.83}, "lowest_mixture_of_other_formulas": [{"formula": "Ag3Cl4", "space_group": "P-1", "share_of_atoms": 0.583, "formation_energy_eV_per_atom": -0.66, "structure_is_by_analogy": true}, {"formula": "HfCl4", "space_group": "P2/c", "share_of_atoms": 0.417, "formation_energy_eV_per_atom": -2.168, "structure_is_from": "the Materials Project"}], "energy_above_that_mixture_meV_per_atom": 30}, "notes_on_the_results": {"notes": ["DFT reaches this structure both by itself and after a learned potential has taken the relaxation's first steps. No distortion of lower symmetry was looked for, except any that an order of spins or orbitals brings, so the crystal may be unstable against one.", "Through its 6 Cl, Ag1 shares edges with 4 Ag and 2 Hf. Through its 6 Cl, Ag2 shares edges with 2 Ag and 2 Hf, and corners with 4 Ag (Ag–Cl–Ag 169 to 170°). Through its 6 Cl, Hf shares edges with 6 Ag.", "The magnetic order is undecided, since a rougher run with opposed spins, which are slight within the atomic spheres, ended near or below parallel spins and wasn't followed up.", "Its Fermi level lies about 0.6 eV below a gap of about 2.2 eV, with 1 hole between them for every 12 atoms."]}, "run_times": {"relaxation_and_ground_state": ["The learned potential PET-MAD, first guess at the structure, which DFT may not use (12 atoms): 17 s on 4 vCPUs (AMD EPYC).", "r²SCAN+rVV10 single point, 9 runs (12 atoms): from 20 s (60 k-points, light settings) to 79 s (64 k-points, spin-polarised, light settings) on 4 vCPUs (Intel Xeon), summing to 6.8 min.", "r²SCAN+rVV10 single point, 7 runs: from 14 s (24 atoms, 32 k-points, spin-polarised, light settings) to 48 s (12 atoms, 300 k-points, spin-polarised) on 16 vCPUs, summing to 3.3 min.", "r²SCAN+rVV10 relaxation, 4 runs (12 atoms): from 13 s (48 k-points, spin-polarised, 2 steps) to 54 s (128 k-points, spin-polarised, 6 steps) on 16 vCPUs (Intel Xeon), summing to 1.9 min.", "r²SCAN+rVV10 single point with band energies (12 atoms, 300 k-points, bands at 140 k-points, spin-polarised): 77 s on 16 vCPUs (Intel Xeon).", "r²SCAN+rVV10 single point with density of states (12 atoms, 64 k-points, 512-point k-mesh for the density of states, spin-polarised): 35 s on 16 vCPUs (Intel Xeon).", "r²SCAN+rVV10+SOC single point with density of states (12 atoms, 64 k-points, 512-point k-mesh for the density of states): 1.8 min on 16 vCPUs (Intel Xeon).", "Together these used 2.8 vCPU-hours."]}}